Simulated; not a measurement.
{"formula": "Sr13Al6Si8O", "space_group": "C2/m", "property": "vacancy", "of": {"defect": "O vacancy", "charge": 0}, "method": {"name": "r²SCAN supercell, relaxed in a fixed cell", "program": "dft", "known_error": "In 25 pure metals the vacancy's energy was 0.3 eV from the measured one on average and up to 1.1 eV off, and O's in twelve oxides 0.8 eV and up to 1.9; no alloy or metallic compound was checked, and of magnetic compounds only two oxides, whose O vacancies were 0.3 and 0.9 eV too high."}, "notes": ["It is in a supercell of 56 atoms that repeats every 9.7 Å.", "Its cell was run without spin, so no moment was looked for.", "In the compound the chemical potential of O is at most its element's, and wherever it is lower, the vacancy costs less by as much."], "structure": {"cell": {"a": 22.861, "b": 4.833, "c": 17.538, "beta": 125.25}, "sites": [["Sr", "2a", 0, 0, 0], ["Sr", "4i", 0.3056, 0, 0.3523], ["Sr", "4i", 0.3061, 0, 0.1089], ["Sr", "4i", 0.3154, 0, 0.609], ["Sr", "4i", 0.3475, 0, 0.8843], ["Sr", "4i", 0.4974, 0, 0.1402], ["Sr", "4i", 0.4984, 0, 0.3797], ["Al", "4i", 0.0658, 0, 0.3092], ["Al", "4i", 0.0692, 0, 0.5523], ["Al", "4i", 0.0726, 0, 0.7948], ["Si", "4i", 0.13, 0, 0.2338], ["Si", "4i", 0.1325, 0, 0.965], ["Si", "4i", 0.1386, 0, 0.4834], ["Si", "4i", 0.1443, 0, 0.7282], ["O", "2b", 0, 0.5, 0]], "relaxed_in": "r²SCAN", "starting_structure": "a calculated one from the Materials Project"}, "values": {"formation_energy_with_its_atom_put_in_its_element_eV": 6.16, "the_same_with_no_atom_moved_eV": 6.61, "element_as": "O₂ molecules", "change_of_net_moment_muB": null}, "ground_state": {"method": "r²SCAN", "program": "dft", "energy_above_hull_meV_per_atom": 5, "magnetic_order": "none"}, "notes_on_the_results": {"notes": ["Relaxing moves the nearest atoms: 6 Sr by 0.05 to 0.31 Å outwards.", "A learned potential (PET-OMat) gave DFT its first guess, and found no other low minimum by pushing the atoms around this vacancy. From the undistorted crystal, DFT reached the same energy."]}, "run_times": {"this_property": ["The learned potential PET-OMat, relaxations of a supercell with a vacancy (55 atoms, 1 defect position): 23 s on 16 vCPUs (AMD EPYC).", "r²SCAN relaxation in a fixed cell, 3 runs (12 k-points): from 44 s (55 atoms, 5 steps) to 65 s (55 atoms, 6 steps) on 16 vCPUs (Intel Xeon), summing to 2.7 min.", "r²SCAN single point, 4 runs: from 21 s (28 atoms, 24 k-points) to 1.9 min (55 atoms, 96 k-points) on 16 vCPUs (Intel Xeon), summing to 4.4 min.", "Together these used 2.0 vCPU-hours.", "Its runs, timed or not, include those on the perfect crystal, but not any shared ones behind its element's energy."]}}